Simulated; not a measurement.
{"formula": "CoInTaS3", "space_group": "P2_1/m", "property": "magnetic ground state among collinear orders", "method": {"name": "r²SCAN", "program": "dft", "known_error": "On metals of V to Ni other than oxides and halides in our tests, it told rightly whether a magnet has a net moment or is an antiferromagnet in 82 of 96, made strong magnets' net moments 14% too large on average, and gave moments to 13 of 22 that have no magnetic order. Its competing phases and elements may have used any of our builds. Put on one zero, their energies agreed within 0.13 meV per atom in nine of ten, but about one magnetic run in fifty ended in another state."}, "notes": ["The moments are spins alone, and a site's is that within a sphere whose radius is about 0.4 of its atom's shortest bond.", "A label such as S3 counts that element's sites, in the structure's order.", "The values with spin–orbit coupling rest on a further run, with no atom moved and the spins started along c. All the others leave it out.", "Moments that are too large can reverse the polarisation's sign, as they do in iron.", "In our tests r²SCAN made most magnetic metals' net moments too large, a few by over half. A weak moment can be several times too large, and even a large one may not be real.", "Without a U, r²SCAN can turn an insulating sulfide or selenide with moments into a metal, as r²SCAN did GaV₄S₈ in our tests, though most such metals had no gap in HSE06 either.", "r²SCAN puts the magnetic metals Cr, Fe and Co too low in energy beside many of their compounds, so this crystal's energy above the hull may be too high."], "caution": "Some of these results are doubtful; see the notes after them.", "structure": {"cell": {"a": 7.926, "b": 3.448, "c": 9.951, "beta": 116.52}, "sites": [["Co", "2e", 0.0793, 0.25, 0.1065], ["In", "2e", 0.322, 0.25, 0.7952], ["Ta", "2e", 0.712, 0.25, 0.6767], ["S", "2e", 0.0742, 0.25, 0.3306], ["S", "2e", 0.552, 0.25, 0.3849], ["S", "2e", 0.764, 0.25, 0.9326]], "relaxed_in": "r²SCAN", "starting_structure": "a calculated one from the Alexandria database"}, "values": {"magnetic_order": "ferromagnetic", "kind_of_order_is_decided_in_this_method": false, "net_moment_μB_per_formula_unit": 1.21, "magnetisation_T": 0.12, "site_moments_μB": {"Co": 1.41, "Ta": -0.15, "S3": 0.07}, "spin_polarisation_at_fermi_level_percent": -32, "with_spin_orbit": {"sizes_of_spin_moments_μB": {"Co": 1.41, "Ta": 0.15}, "net_spin_moment_μB_per_formula_unit": 1.23}, "without_it_on_the_same_k_points": {"sizes_of_spin_moments_μB": {"Co": 1.41, "Ta": 0.15}, "net_spin_moment_μB_per_formula_unit": 1.22}, "list_of_orders": [{"order": "parallel spins", "energy_meV_per_magnetic_atom": 0}, {"order": "spins opposed in none of the Co–Co pairs at 2.58 Å, all at 7.88 Å and none at 7.93 Å", "energy_meV_per_magnetic_atom": 0.8}, {"order": "spins opposed in none of the Co–Co pairs at 2.58 Å, none at 7.88 Å and all at 7.93 Å", "energy_meV_per_magnetic_atom": 2.2}, {"order": "spins opposed in none of the Co–Co pairs at 2.58 Å, all at 7.88 Å and all at 7.93 Å", "energy_meV_per_magnetic_atom": 4.8}, {"order": "spins opposed in all of the Co–Co pairs at 2.58 Å, all at 7.88 Å and all at 7.93 Å", "energy_meV_per_magnetic_atom": 139}]}, "ground_state": {"method": "r²SCAN", "program": "dft", "energy_above_hull_meV_per_atom": 104}, "notes_on_the_results": {"notes": ["By their coarse meshes of k-points, the list's energies can be several meV off.", "The polarisation is averaged over about 0.1 eV, and is negative since it favours the minority spin.", "The crystal's relaxation moved far from the starting structure.", "The magnetic order is undecided, since the lowest states are too close to rank with confidence. One of them has opposed spins and no net moment, and the values are for another.", "This is the lowest state found from 22 collinear starts. The list's distances and energies, per Co, are from rougher runs with fewer k-points, on the structure relaxed from parallel spins. With the two compared states relaxed and with the full k-points, the best other state lies 1.1 meV per Co higher. The list leaves out further states, from +27 up."]}}